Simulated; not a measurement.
{"formula": "Cs2Be2O3", "space_group": "P2_1/c", "property": "Bader charges", "method": {"name": "r²SCAN, with Bader's analysis of the density", "program": "our DFT code", "known_error": "In our tests on over 100 crystals, our DFT code's and VASP's mean charges of an element differed by 0.01 e in the median, and by about 0.3 e at most, in perchlorates, where our DFT code's match a calculation with all the electrons."}, "notes": ["A Bader charge is not an oxidation state: in a salt it's usually smaller, and in an alloy it also counts how the atoms share the space.", "Our own script averages the atoms' charges, and gives any maximum of the density on a bond between two like atoms of a non-metal or metalloid to those atoms.", "The remaining notes are on the crystal's structure and ground state.", "The gap in r²SCAN is typically 20 to 30% too narrow, by our tests."], "caution": "The crystal's structure or ground state is in some doubt; see the notes after the results.", "structure": {"cell": {"a": 4.967, "b": 9.46, "c": 6.77, "beta": 115.24}, "sites": [["Cs", "4e", 0.2299, 0.1542, 0.4326], ["Be", "4e", 0.3014, 0.5041, 0.5016], ["O", "2a", 0, 0, 0], ["O", "4e", 0.3943, 0.5477, 0.3151]], "relaxed_in": "r²SCAN", "starting_structure": "a calculated one, made by putting other elements into a structure from the Materials Project or the Crystallography Open Database and relaxing it with the learned potential PET-OMat"}, "values": {"mean_charges_e": {"Cs": 0.84, "Be": 1.73, "O": -1.72}, "mean_basin_volumes_Å3": {"Cs": 36.7, "Be": 1.6, "O": 21.3}}, "ground_state": {"method": "r²SCAN", "program": "our DFT code", "energy_above_hull_meV_per_atom": 25, "magnetic_order": "none"}, "notes_on_the_results": {"notes": ["The basins leave out 2% of the cell, where the density is under 0.001 electrons per bohr³.", "The remaining notes are on the crystal's structure and ground state.", "The crystal lies 25 meV per atom above another structure of this formula, one built by analogy with a form of Rb₂Fe₂O₃, in space group Pnma."]}, "run_times": {"this_property": ["Our DFT code, r²SCAN single point with Bader charges (14 atoms, 144 k-points): 12 s on 16 vCPUs (Intel Xeon)."]}}